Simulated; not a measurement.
{"formula": "HgMn5Cl12", "space_group": "C2/m", "property": "electric field gradients and quadrupole couplings", "method": {"name": "r²SCAN+U+rVV10 (U = 1.7 eV on Mn)", "program": "dft", "known_error": "These runs use the DFT code's usual PAW data, as the ground state did."}, "notes": ["The gradients are for atoms at rest. Vzz is the tensor's principal value of largest size. A coupling is the size of eQVzz/h, for the isotope's tabulated quadrupole moment Q (Stone, IAEA, INDC(NDS)-0833, 2021). A site's number counts its element's sites in the structure's order.", "Spin–orbit coupling is left out, which can move the gradients at and beside Hg. In our tests it moved some heavy elements' by next to nothing, and Bi's in Bi₂Se₃ by over half.", "We haven't compared a gradient at Hg with measurement, so the known error doesn't cover it.", "The gradients are those of the magnetic state, whose order, uneven filling of the orbitals or slight distortion can give a site a gradient or an asymmetry that the structure's symmetry forbids. Where it makes a site's atoms differ, the largest is given. An NQR line leaves out the hyperfine field of that order, which would split it.", "The remaining notes are on the crystal's structure and ground state.", "In our tests on five chlorides and bromides, the gap in r²SCAN with a U was up to 1.5 eV too narrow.", "r²SCAN+U+rVV10 can choose the wrong magnetic order, or give one to a crystal that really has none."], "caution": "Some of these results are doubtful; see the notes after them.", "structure": {"cell": {"a": 6.452, "b": 11.177, "c": 11.825, "beta": 79.53}, "sites": [["Hg", "2a", 0, 0, 0], ["Mn", "2d", 0, 0.5, 0.5], ["Mn", "4g", 0, 0.3333, 0], ["Mn", "4h", 0, 0.1667, 0.5], ["Cl", "4i", 0.2057, 0, 0.3816], ["Cl", "4i", 0.3905, 0, 0.8767], ["Cl", "8j", 0.2063, 0.3335, 0.3818], ["Cl", "8j", 0.1336, 0.1747, 0.1233]], "relaxed_in": "r²SCAN+U+rVV10 (U = 1.7 eV on Mn)", "starting_structure": "a calculated one from the Alexandria database"}, "values": {"sites": {"Hg": {"Vzz_1e21_V_per_m2": 4.43, "asymmetry": 0.01, "Vzz_axis": "at 57° to its shortest bond (to Cl)", "isotope": "201Hg", "quadrupole_coupling_size_MHz": 41.4, "highest_NQR_line_MHz": 20.7}, "Mn1": {"Vzz_1e21_V_per_m2": 1.08, "asymmetry": 0.06, "isotope": "55Mn", "quadrupole_coupling_size_MHz": 8.58, "highest_NQR_line_MHz": 2.57}, "Mn2": {"Vzz_1e21_V_per_m2": 0.29, "asymmetry": 0.01, "isotope": "55Mn", "quadrupole_coupling_size_MHz": 2.3, "highest_NQR_line_MHz": 0.69}, "Mn3": {"Vzz_1e21_V_per_m2": 1.07, "asymmetry": 0.03, "isotope": "55Mn", "quadrupole_coupling_size_MHz": 8.56, "highest_NQR_line_MHz": 2.57}, "Cl1": {"Vzz_1e21_V_per_m2": -2.78, "asymmetry": 0.02, "isotope": "35Cl", "quadrupole_coupling_size_MHz": 5.49, "highest_NQR_line_MHz": 2.74}, "Cl2": {"Vzz_1e21_V_per_m2": 3.46, "asymmetry": 0.85, "isotope": "35Cl", "quadrupole_coupling_size_MHz": 6.84, "highest_NQR_line_MHz": 3.81}, "Cl3": {"Vzz_1e21_V_per_m2": -2.77, "asymmetry": 0.02, "isotope": "35Cl", "quadrupole_coupling_size_MHz": 5.48, "highest_NQR_line_MHz": 2.74}, "Cl4": {"Vzz_1e21_V_per_m2": 3.45, "asymmetry": 0.86, "isotope": "35Cl", "quadrupole_coupling_size_MHz": 6.82, "highest_NQR_line_MHz": 3.81}}}, "ground_state": {"method": "r²SCAN+U+rVV10", "program": "dft", "energy_above_hull_meV_per_atom": 9, "magnetic_order": "ferrimagnetic", "kind_of_order_is_decided_in_this_method": false}, "notes_on_the_results": {"notes": ["Where the asymmetry is near 1, Vzz's sign and axis say little.", "The remaining notes are on the crystal's structure and ground state.", "The magnetic order is undecided, since the lowest states are too close to rank with confidence."]}, "run_times": {"this_property": ["r²SCAN+U+rVV10 single point with electric field gradients (18 atoms, 96 k-points, spin-polarised): 3.2 min on 4 vCPUs (Intel Xeon)."]}}